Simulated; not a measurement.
{"formula": "C8H6Br2Cl2CuN4", "space_group": "P2_1/c", "property": "band gap and magnetic moments under pressure", "method": {"name": "r²SCAN+rVV10, from cells of slightly less and more volume with the shape and atoms relaxed, at 0 K", "program": "dft", "known_error": "In our tests of r²SCAN on nine mostly stiff crystals without moments, the gap's dE/d ln V was on average 1.0 eV from the measured one and its dE/dP 7 meV per GPa, though a soft crystal's error per GPa can be many times that, and those tests say nothing of a magnet's slopes."}, "notes": ["Its molecules, chains or layers are only weakly bound to one another, so the modulus, and any slope per GPa, is rough.", "The remaining notes are on the crystal's structure and ground state.", "r²SCAN binds monovalent Cu in halides too weakly against divalent Cu and the metal, by 0.3 to 0.5 eV for each Cu atom in our tests against measurement. So it makes the real CuCl, CuBr and CuI unstable, and halides with less Cu too stable.", "Without a U, the gap in r²SCAN+rVV10 of a compound with moments on an open d shell can be several times too narrow.", "r²SCAN+rVV10 can choose the wrong magnetic order, or give one to a crystal that really has none."], "structure": {"cell": {"a": 3.821, "b": 9.99, "c": 15.998, "beta": 97.86}, "sites": [["Cu", "2a", 0, 0, 0], ["C", "4e", 0.0057, 0.1236, 0.8322], ["C", "4e", 0.0133, 0.7279, 0.7257], ["C", "4e", 0.14, 0.7296, 0.0674], ["C", "4e", 0.1698, 0.6294, 0.1285], ["N", "4e", 0.0523, 0.6468, 0.5883], ["N", "4e", 0.1009, 0.6479, 0.206], ["H", "4e", 0.0434, 0.2114, 0.7105], ["H", "4e", 0.0695, 0.0225, 0.8152], ["H", "4e", 0.1867, 0.7117, 0.0032], ["Br", "4e", 0.435, 0.1324, 0.0882], ["Cl", "4e", 0.3026, 0.029, 0.6023]], "relaxed_in": "r²SCAN+rVV10", "starting_structure": "a measured one from the Crystallography Open Database"}, "values": {"gap_slope_with_pressure_meV_per_GPa": -73.5, "gap_slope_with_log_volume_eV": 1.04, "least_direct_gap_slope_with_log_volume_eV": 1.19, "log_moment_slope_with_log_volume": 0.11, "hydrostatic_bulk_modulus_GPa": 14.1}, "ground_state": {"method": "r²SCAN+rVV10", "program": "dft", "energy_above_hull_meV_per_atom": 286, "band_gap_eV": 1.13, "magnetic_order": "antiferromagnetic"}, "notes_on_the_results": {"notes": ["With 2% less and more volume (steps of 0.02 in ln V), and the shape and atoms relaxed, in the same magnetic order, the pressure changes by +0.31 and −0.26 GPa, which is a bulk modulus of 14.1 GPa. Each 1% of volume changes a by 0.59%, b by 0.12% and c by 0.28%, and the angles too.", "The r²SCAN+rVV10 gap changes by −22 meV when squeezed and by +19 meV when stretched, so dE/d ln V is 1.04 eV and dE/dP is −73.5 meV per GPa.", "The least direct gap changes by −25 meV when squeezed and by +23 meV when stretched, so its dE/d ln V is 1.19 eV and its dE/dP is −84.7 meV per GPa.", "The integral of the spin density's size, which is 0.05 μB per atom, changes by −0.21% when squeezed and by +0.21% when stretched, so d ln m/d ln V is 0.11."]}, "run_times": {"this_property": ["r²SCAN+rVV10 relaxation in a fixed cell, 9 runs (92 atoms, 36 k-points, spin-polarised): from 67 s (4 steps) to 2.8 min (8 steps) on 16 vCPUs (AMD EPYC), summing to 16 min.", "r²SCAN+rVV10 single point with band energies, 3 runs (92 atoms, 36 k-points, bands at 20 k-points, spin-polarised): 68 s to 1.9 min each on 16 vCPUs (AMD EPYC), summing to 4.2 min.", "Together these used 5.4 vCPU-hours."]}}